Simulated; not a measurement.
{"formula": "Cs2KUSe4", "space_group": "P2/m", "property": "magnetic ordering temperature, exchange couplings and magnons", "method": {"name": "r²SCAN+rVV10 fit to collinear orders' energies, with a classical Monte Carlo", "program": "The DFT code and UppASD 6.0.2", "known_error": "Our tests had too few crystals with such spins to give its error."}, "notes": ["The couplings are from the energies of collinear orders, with the relaxed crystal held. 14 runs were made, in cells of up to 32 atoms. The k-meshes have 24 to 48 points.", "The Curie–Weiss temperature is much rougher than an ordering temperature, and can have the wrong sign where couplings compete.", "With the same couplings, quantum spins S would have mean-field and Curie–Weiss temperatures (S + 1)/S times as large as these classical ones.", "The remaining notes are on the crystal's structure and ground state.", "A partly filled 5f shell has several states in r²SCAN, and a calculation can end in one that is up to 0.1 eV per atom above the lowest, with another gap and another ranking of the magnetic orders.", "The ground state's moments on uranium are the spins alone, without the orbital moments that spin–orbit coupling brings. The real moments on uranium, and their order, may be quite different, or they may vanish.", "r²SCAN puts the filled 5f levels of uranium too high and the empty ones too low, so the real gap may be much wider than r²SCAN's.", "With spin–orbit coupling a gap in r²SCAN+rVV10 is usually too narrow, so it needn't be nearer the real one than the gap without.", "r²SCAN+rVV10 can choose the wrong magnetic order, or give one to a crystal that really has none."], "caution": "Some of these results are doubtful; see the notes after them.", "structure": {"cell": {"a": 7.902, "b": 4.367, "c": 8.554, "beta": 106.92}, "sites": [["Cs", "1a", 0, 0, 0], ["Cs", "1e", 0.5, 0.5, 0], ["K", "1f", 0, 0.5, 0.5], ["U", "1g", 0.5, 0, 0.5], ["Se", "2m", 0.2852, 0, 0.6895], ["Se", "2n", 0.3046, 0.5, 0.3164]], "relaxed_in": "r²SCAN+rVV10", "starting_structure": "a calculated one from the Alexandria database"}, "values": {"neel_temperature_K": null}, "ground_state": {"method": "r²SCAN+rVV10", "program": "dft", "energy_above_hull_meV_per_atom": 20, "magnetic_order": "antiferromagnetic"}, "notes_on_the_results": {"notes": ["Those differ slightly, which adds to the error of any difference between the runs, and can by itself fail a check.", "Because of the f moments of U, none of the figures below is given as a value.", "They are fitted to E = −Σ J e·e over pairs of unit vectors, so a positive J favours parallel spins. There are 4 couplings, out to 8.7 Å, which take in those of longer bonds. Of the couplings, 2 are too small to tell from none, and taken as none. The fit misses the energies by 0.37 meV per spin, where those energies span 6.3 meV per spin. So large a misfit could hide weak couplings that matter, so the results are rough. The spins are U 1.0 μB, as their shares of the net moment when all are parallel. Spin–orbit coupling is left out, and the functional describes the f moments of U badly, so what follows may be far from the truth.", "The chief couplings in meV, each with the first atom's number of such neighbours and how their spins lie: U–U −2.87 (2 at 4.37 Å, opposed), −0.76 (2 at 8.73 Å, parallel).", "All of one atom's couplings add up to: U +4.22 meV. In such a sum each counts as positive where it favours this order. In the model, parallel spins lie 5.7 meV per spin above this order, with the structure held.", "Cooled in UppASD, the model ends in a spiral or canted state, 0.01 meV per spin below this order. That gain is only 0.2% of the cooled state's energy. In that state the U–U pairs at 4.37 Å that are opposed in this order have a mean cosine of −0.94, and the U–U pairs at 8.73 Å that are parallel in this order have a mean cosine of +0.77. That is so near to this order that it counts as the same.", "In a classical Monte Carlo (UppASD) it is disordered even at a twenty-fifth of the 16 K of mean field, so no ordering temperature or magnons are given. Its couplings of over a twentieth of the strongest join the spins only into chains. The Curie–Weiss temperature is −28 K for these classical spins."]}, "run_times": {"this_property": ["r²SCAN+rVV10 single point, 10 runs (spin-polarised): from 13 s (16 atoms, 36 k-points) to 51 s (32 atoms, 24 k-points) on 16 vCPUs (Intel Xeon), summing to 4.0 min.", "r²SCAN+rVV10 single point, 4 runs (spin-polarised): from 79 s (16 atoms, 48 k-points) to 3.5 min (32 atoms, 24 k-points) on 16 vCPUs (Intel Xeon), summing to 9.0 min.", "UppASD, classical Heisenberg Monte Carlo temperature scan with the model's ground state and spin waves (2 spins and 4 couplings per cell, supercells of some thousands of spins): 11 s on 16 vCPUs (AMD EPYC).", "Together these used 3.5 vCPU-hours."]}}